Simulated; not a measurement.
{"formula": "GeIrSe", "space_group": "P2_1", "property": "point defect", "of": {"defect": "Br on Se's site", "site": ["Se", "2a", 0.3368, 0.2591, 0.9382]}, "method": {"name": "r²SCAN supercell at one k-point, searched from several starting structures in PBEsol, corrected for its size, and set against HSE06's band edges", "program": "VASP 6.6.1, with our DFT code for the band edges and the permittivity, and pydefect 0.10.1 for the correction"}, "notes": ["Charges from +1 to −1 were calculated, in a supercell of 72 atoms whose images lie 11.5 Å apart. There, at one mean-value k-point, away from Γ, VASP relaxed twelve defect structures with PBEsol, and then, with r²SCAN, the best at each charge that the defect held. A relaxation stops, often at its first step in the second functional, once it is predicted to gain under 4 meV more in the first or 8 meV in the second, and that gain is counted. One that runs out of steps may have up to 50 meV left. The size correction (after Kumagai and Oba) uses a static permittivity of 24 to 25 by axis. Of two sites it is on the one that is lowest at a charge of +1, by 0.09 eV in PBEsol. Its other charges were started only there, and on another site its levels may differ.", "Br₂ is taken as no richer than at 1000 K and 1 bar, and all else is at 0 K.", "The remaining notes are on the crystal's structure and ground state.", "With spin–orbit coupling a gap in r²SCAN is usually too narrow, so it needn't be nearer the real one than the gap without."], "caution": "Some of these results are doubtful; see the notes after them.", "structure": {"cell": {"a": 6.167, "b": 6.13, "c": 6.267, "beta": 113.92}, "sites": [["Ge", "2a", 0.1481, 0, 0.1285], ["Ge", "2a", 0.345, 0.494, 0.4279], ["Ir", "2a", 0.2708, 0.139, 0.5432], ["Ir", "2a", 0.2771, 0.64, 0.0442], ["Se", "2a", 0.1539, 0.7529, 0.6243], ["Se", "2a", 0.3368, 0.2591, 0.9382]], "relaxed_in": "r²SCAN", "starting_structure": "a calculated one from the Alexandria database"}, "values": {"host_band_gap_eV": 1.35, "stable_charges": [1, 0, -1], "transition_levels": [{"charges": "+1/0", "above_valence_band_eV": 0.76, "below_conduction_band_eV": 0.59}, {"charges": "0/-1", "above_valence_band_eV": 0.9, "below_conduction_band_eV": 0.45}], "formation_energy_with_fermi_level_at_valence_band_top_eV": {"+1": 0.85, "0": 1.61, "-1": 2.51}, "formation_energy_with_fermi_level_in_mid_gap_eV": 1.53, "growth_for_these_energies": {"favours_the_defect": "most", "chemical_potentials_from_elements_at_0_K_eV": {"Br": -1.08, "Se": -0.72}, "in_equilibrium_with": ["Br₂ gas at 1000 K and 1 bar", "elemental Ir", "solid Ge₃Ir₂Se₃ from the Materials Project", "solid IrGe from the Materials Project"]}, "unpaired_electrons": {"+1": 0, "0": 1, "-1": 0}, "capture_of_a_carrier": {"charge_before": 0, "captures": "hole", "zero_phonon_line_eV": 0.76, "relaxation_energy_eV": 0.18, "mean_phonon_energy_meV": 24, "huang_rhys_factor": 7.7, "classical_barrier_to_nonradiative_capture_eV": 0.45, "emission_peak_if_radiative_eV": 0.58, "emission_width_at_300_K_eV": 0.24}}, "ground_state": {"method": "r²SCAN", "program": "our DFT code", "energy_above_hull_meV_per_atom": 43, "magnetic_order": "none"}, "notes_on_the_results": {"notes": ["Aligned by the mean electrostatic potential, HSE06's valence-band top lies 0.24 eV below r²SCAN's, and its conduction-band bottom 0.16 eV above r²SCAN's, whose gap is 0.96 eV with the supercell's settings. These values leave out spin–orbit coupling, which narrows the ground state's gap by 0.14 eV. Unless it is said below, a deep level stays put while those edges move, so its depth changes by that edge's shift.", "At a charge of +1, it has 3 Ir at 2.49 to 2.54 Å and 1 Ge at 2.67 Å, where Se had 3 Ir at 2.45 to 2.49 Å and 1 Ge at 2.53 Å. At a charge of 0, with one unpaired electron and 60% of the atoms' spin on two Ir, it has 3 Ir at 2.56 to 2.59 Å and 1 Ge at 2.65 Å, where Se had 3 Ir at 2.45 to 2.49 Å and 1 Ge at 2.53 Å. At a charge of −1, it has 3 Ir at 2.58 to 2.72 Å and 1 Ge at 2.62 Å, where Se had 3 Ir at 2.45 to 2.49 Å and 1 Ge at 2.53 Å.", "These energies put the crystal 2 meV per atom above its competing phases of other formulas, which is within the functional's error, so it is taken as level with them, which narrows the chemical potentials' range or fixes them.", "At a charge of 0 the defect can capture a hole from the valence-band top, which frees 0.76 eV. The atoms then move, by 2.1 amu^½ Å in mass-weighted distance, and give 0.18 eV to phonons, so the emission peaks at 0.58 eV. Of that relaxation, 0.02 eV is the correction for the cell's size, mostly for the ions' polarisation beyond it. The motion and its forces are only those within the cell. By the forces that set off that motion, the phonons' mean energy is 24 meV, and so the Huang–Rhys factor is 7.7. That makes the band 0.16 eV wide at half its height in the cold, and 0.24 eV at 300 K. The two states' parabolas cross 0.45 eV up, which is the classical barrier to capture without light. Any error in HSE06's gap passes into these energies. Stiff modes rule the phonons' mean energy, so the Huang–Rhys factor is a lower bound. In our tests in GaN, this method's emission peaks were 0.15 to 0.9 eV too low.", "The charge 0 is stable by only 0.07 eV, which is within this method's error, so it may not be stable at all. Only the nearest neighbours are listed, so longer bonds may be left out.", "The remaining notes are on the crystal's structure and ground state.", "The crystal lies 43 meV per atom above another structure of this formula, one built by analogy with a form of IrGeAs, in space group P2_1/c.", "At its size, the gap in r²SCAN is typically 20 to 40% too narrow, by our tests, and can be under half the real one."], "on_the_method": {"known_error": "Twenty donors' levels were 0.15 eV from measured ones on average, but the seven deeper than 0.1 eV were 0.4 off and the worst 1.4; formation energies were 0.5 eV off for Schottky and Frenkel pairs, nearly all in halides, and a like calculation of neutral oxygen vacancies was 0.8 eV off."}}, "run_times": {"this_property": ["Our DFT code, r²SCAN single point (12 atoms, 48 k-points): 11 s on 4 vCPUs (AMD EPYC).", "Our DFT code, HSE06 single point with band energies (12 atoms, 72 k-points, bands at 7 k-points): 3.8 min on 16 vCPUs (AMD EPYC).", "Our DFT code, r²SCAN single point with band energies (12 atoms, 96 k-points, bands at 4 k-points): 20 s on 4 vCPUs (AMD EPYC).", "Our DFT code, r²SCAN DFPT Γ-point phonons, permittivity and Born charges with their ground state (12 atoms, 5×5×5 k-mesh, further k-points of its own for the field's response): 2.1 min on 16 vCPUs (AMD EPYC).", "pydefect, finite-size charge corrections, 13 runs: 2 to 4 s each on 4 vCPUs (AMD EPYC), summing to 39 s.", "Its runs, timed or not, include those on the perfect crystal, and any on an element, but not those behind its hull of competing phases."]}}